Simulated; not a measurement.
{"formula": "C3H8MgN2O6", "space_group": "P2_12_12_1", "property": "spin–orbit splittings at the band edges", "method": {"name": "r²SCAN with spin–orbit coupling", "program": "dft", "known_error": "In our tests on 11 semiconductors with no atom heavier than tellurium, r²SCAN's split-off energies were typically 5% under the measured ones (in Carrier and Wei, arXiv:cond-mat/0403409), while its gaps are usually too narrow, and its spin splittings have had only one test against measurement (Sakano et al., arXiv:1205.3005)."}, "notes": ["The bands, and so the gap, were made self-consistent with spin–orbit coupling, with no atom moved.", "Coordinates of k are in the reciprocal axes of the conventional cell.", "The remaining notes are on the crystal's structure and ground state.", "The gap in r²SCAN+rVV10 is typically 20 to 30% too narrow, by our tests."], "structure": {"cell": {"a": 7.323, "b": 7.858, "c": 13.702}, "sites": [["N", "4a", 0.1765, 0.2152, 0.0391], ["N", "4a", 0.2411, 0.682, 0.4634], ["H", "4a", -0.0081, 0.4873, 0.7839], ["H", "4a", 0.02, 0.3291, 0.4825], ["H", "4a", 0.0336, 0.9293, 0.3109], ["H", "4a", 0.0992, 0.6886, 0.4613], ["H", "4a", 0.2312, 0.0959, 0.0357], ["H", "4a", 0.2181, 0.4419, 0.9793], ["H", "4a", 0.2044, 0.2818, 0.8965], ["H", "4a", 0.2225, 0.266, 0.103], ["Mg", "4a", 0.2379, 0.2815, 0.6643], ["C", "4a", 0.0055, 0.6955, 0.9973], ["C", "4a", 0.0058, 0.9832, 0.2376], ["C", "4a", 0.0088, 0.0578, 0.7855], ["O", "4a", 0.0757, 0.4959, 0.6433], ["O", "4a", 0.081, 0.1326, 0.5727], ["O", "4a", 0.0936, 0.9247, 0.1669], ["O", "4a", 0.0952, 0.1968, 0.787], ["O", "4a", 0.1114, 0.5989, 0.2685], ["O", "4a", 0.1219, 0.6153, 0.0472]], "relaxed_in": "r²SCAN+rVV10", "starting_structure": "a measured one from the Crystallography Open Database"}, "values": {"r²SCAN_gap_without_the_coupling_eV": 5.5, "r²SCAN_gap_with_the_coupling_eV": 5.5, "valence_top_at": "zone-boundary point k = (0, 0.5, 0)", "conduction_bottom_at": "zone-boundary point k = (0.5, 0, 0.5)", "valence_spin_splitting_meV": 0, "conduction_spin_splitting_meV": 0}, "ground_state": {"method": "r²SCAN+rVV10", "program": "dft", "energy_above_hull_meV_per_atom": 172, "magnetic_order": "none"}, "notes_on_the_results": {"notes": ["Without the coupling, neither edge is a threefold level that lies clear of the other bands, so no split-off energy is given.", "Spins at the valence edge: the band's two branches lie within 1 meV of each other. At the zone-boundary point k = (0, 0.5, 0) the level is fourfold, or nearly, so no one linear coefficient describes it.", "Spins at the conduction edge: the band's two branches lie within 1 meV of each other. At the zone-boundary point k = (0.5, 0, 0.5) the level is fourfold, or nearly, so no one linear coefficient describes it."]}, "run_times": {"this_property": ["r²SCAN single point, 2 runs (80 atoms): 15 s (18 k-points) and 26 s (48 k-points) on 16 vCPUs (AMD EPYC).", "r²SCAN single point with band energies, 2 runs (80 atoms, 18 k-points): 29 s (bands at 12 k-points) and 36 s (bands at 23 k-points) on 16 vCPUs (AMD EPYC).", "r²SCAN+SOC single point with band energies (80 atoms, 18 k-points, with a search for the band edges over many further k-points): 4.9 min on 16 vCPUs (AMD EPYC).", "Together these used 1.8 vCPU-hours."]}}